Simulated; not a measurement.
{"formula": "Ti3O5(OH)2", "space_group": "C2/m", "property": "electric field gradients and quadrupole couplings", "method": {"name": "r²SCAN+rVV10", "program": "dft", "known_error": "In our tests on 74 crystals, 83 quadrupole couplings of various elements lay typically 10% from the measured ones, and within 25% four times in five, though small ones can be far off."}, "notes": ["The gradients are for atoms at rest. Vzz is the tensor's principal value of largest size. A coupling is the size of eQVzz/h, for the isotope's tabulated quadrupole moment Q (Stone, IAEA, INDC(NDS)-0833, 2021). A site's number counts its element's sites in the structure's order.", "Our tests had no ²H. Where water or a CH₃, NH₃ or NH₄ group turns, a measured coupling is an average, and can be far smaller.", "The remaining notes are on the crystal's structure and ground state.", "In a wide-gap oxide of Ti, V, Nb, Ta, Mo or W, the gap in r²SCAN+rVV10 is typically 0 to 15% below the measured edge of absorption, by our tests."], "caution": "Some of these results are doubtful; see the notes after them.", "values": {"sites": {"Ti1": {"Vzz_1e21_V_per_m2": 4.43, "asymmetry": 0.14, "Vzz_axis": "at 75° to its shortest bond (to O)", "isotope": "49Ti", "quadrupole_coupling_size_MHz": 26.5, "highest_NQR_line_MHz": 5.66}, "Ti2": {"Vzz_1e21_V_per_m2": 2.6, "asymmetry": 0.81, "Vzz_axis": "at 60° to its shortest bond (to O)", "isotope": "49Ti", "quadrupole_coupling_size_MHz": 15.5, "highest_NQR_line_MHz": 3.1}, "Ti3": {"Vzz_1e21_V_per_m2": -1.01, "asymmetry": 0.62, "Vzz_axis": "at 29° to its shortest bond (to O)", "isotope": "49Ti", "quadrupole_coupling_size_MHz": 6.03, "highest_NQR_line_MHz": 1.24}, "O1": {"Vzz_1e21_V_per_m2": 9.15, "asymmetry": 0.03, "isotope": "17O", "quadrupole_coupling_size_MHz": 5.67, "highest_NQR_line_MHz": 1.7}, "O2": {"Vzz_1e21_V_per_m2": 11.6, "asymmetry": 0.28, "isotope": "17O", "quadrupole_coupling_size_MHz": 7.16, "highest_NQR_line_MHz": 2.12}, "O3": {"Vzz_1e21_V_per_m2": 1.77, "asymmetry": 0.39, "isotope": "17O", "quadrupole_coupling_size_MHz": 1.1, "highest_NQR_line_MHz": 0.32}, "O4": {"Vzz_1e21_V_per_m2": 1.28, "asymmetry": 0.09, "isotope": "17O", "quadrupole_coupling_size_MHz": 0.795, "highest_NQR_line_MHz": 0.238}, "O5": {"Vzz_1e21_V_per_m2": -1.78, "asymmetry": 0.68, "isotope": "17O", "quadrupole_coupling_size_MHz": 1.1, "highest_NQR_line_MHz": 0.308}, "O6": {"Vzz_1e21_V_per_m2": 2.38, "asymmetry": 0.64, "isotope": "17O", "quadrupole_coupling_size_MHz": 1.47, "highest_NQR_line_MHz": 0.413}, "O7": {"Vzz_1e21_V_per_m2": 2.51, "asymmetry": 0.96, "isotope": "17O", "quadrupole_coupling_size_MHz": 1.55, "highest_NQR_line_MHz": 0.414}, "H1": {"Vzz_1e21_V_per_m2": 4.38, "asymmetry": 0.05, "isotope": "2H", "quadrupole_coupling_size_MHz": 0.302, "highest_NQR_line_MHz": 0.23}, "H2": {"Vzz_1e21_V_per_m2": 3.62, "asymmetry": 0.02, "isotope": "2H", "quadrupole_coupling_size_MHz": 0.25, "highest_NQR_line_MHz": 0.189}}}, "structure": {"cell": {"a": 15.793, "b": 3.724, "c": 9.412, "beta": 98.29}, "sites": [["Ti", "4i", 0.1229, 0, 0.349], ["Ti", "4i", 0.1736, 0, 0.0172], ["Ti", "4i", 0.2286, 0, 0.7162], ["O", "4i", 0.0131, 0, 0.3581], ["O", "4i", 0.0779, 0, 0.1165], ["O", "4i", 0.133, 0, 0.8322], ["O", "4i", 0.1695, 0, 0.545], ["O", "4i", 0.2393, 0, 0.244], ["O", "4i", 0.2936, 0, 0.9545], ["O", "4i", 0.3467, 0, 0.6699], ["H", "4i", 0.0163, 0, 0.104], ["H", "4i", 0.044, 0, 0.6983]], "relaxed_in": "r²SCAN+rVV10", "starting_structure": "a calculated one from the Materials Project"}, "ground_state": {"method": "r²SCAN+rVV10", "program": "dft", "energy_above_hull_meV_per_atom": 89, "magnetic_order": "none"}, "notes_on_the_results": {"notes": ["Where the asymmetry is near 1, Vzz's sign and axis say little.", "The remaining notes are on the crystal's structure and ground state.", "Another structure of this formula, one from the Materials Project in space group Cm, lies 38 meV per atom below the crystal."]}, "run_times": {"this_property": ["r²SCAN+rVV10 single point with electric field gradients (24 atoms, 144 k-points): 11 s on 16 vCPUs (AMD EPYC)."]}}